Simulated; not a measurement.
{"formula": "AgCu2PSe4", "space_group": "I-42m", "property": "point defect", "of": {"defect": "Cu on Ag's site"}, "method": {"name": "r²SCAN supercell at one k-point, searched from several starting structures in PBEsol, corrected for its size, and set against HSE06's band edges", "program": "VASP 6.6.1, with our DFT code for the band edges and the permittivity, and pydefect 0.10.1 for the correction", "known_error": "This sort of defect wasn't checked systematically, but donors' levels deeper than 0.1 eV were 0.4 eV from measured ones on average, and anion vacancies' 0.6 eV; formation energies were 0.5 eV off for Schottky and Frenkel pairs, nearly all in halides, and a like calculation of neutral oxygen vacancies was 0.8 eV off."}, "notes": ["Charges from +2 to −2 were calculated, in a supercell of 48 atoms whose images lie 10.5 Å apart. There, at one mean-value k-point, away from Γ, VASP relaxed 13 defect structures with PBEsol, and then, with r²SCAN, the best at each charge that the defect held. A relaxation stops, often at its first step in the second functional, once it is predicted to gain under 4 meV more in the first or 8 meV in the second, and that gain is counted. One that runs out of steps may have up to 50 meV left. The size correction (after Kumagai and Oba) uses a static permittivity of 12.1 to 12.3 by axis, from our DFT code's perturbation theory with r²SCAN. That functional gives this crystal a direct gap of only 0.53 eV, so the permittivity is a rough one, from a coarse k-mesh that avoids the points of high symmetry.", "Where Cu has a partly filled d or f shell, its levels are less sure, since r²SCAN misplaces such a shell.", "The remaining notes are on the crystal's structure and ground state.", "r²SCAN puts Cu's and Ag's filled d levels too high, so such a compound's gap is typically 0.6 to 1.1 eV too narrow, and can close."], "values": {"host_band_gap_eV": 1.25, "stable_charges": [0], "transition_levels": [], "formation_energy_with_fermi_level_at_valence_band_top_eV": {"0": 0.14, "-2": 3.56}, "formation_energy_with_fermi_level_in_mid_gap_eV": 0.14, "growth_for_these_energies": {"favours_the_defect": "most", "chemical_potentials_from_elements_at_0_K_eV": {"Cu": -0.41, "Ag": -0.31}, "in_equilibrium_with": ["solid Cu₃PSe₄ from the Materials Project"]}}, "structure": {"cell": {"a": 5.788, "c": 10.389}, "sites": [["Ag", "2a", 0, 0, 0], ["Cu", "4d", 0, 0.5, 0.25], ["P", "2b", 0, 0, 0.5], ["Se", "8i", 0.2214, 0.2214, 0.3693]], "relaxed_in": "r²SCAN", "starting_structure": "a calculated one from the Alexandria database"}, "ground_state": {"method": "r²SCAN", "program": "our DFT code", "energy_above_hull_meV_per_atom": 0, "magnetic_order": "none"}, "notes_on_the_results": {"notes": ["Aligned by the mean electrostatic potential, HSE06's valence-band top lies 0.52 eV below r²SCAN's, and its conduction-band bottom 0.21 eV above r²SCAN's, whose gap is 0.53 eV with the supercell's settings. Unless it is said below, a deep level stays put while those edges move, so its depth changes by that edge's shift.", "The defect is neutral at every Fermi level, with no level in the gap. No negative state was found to be stable in the gap (though the crossing (0/−2) lies only 0.46 eV inside the conduction band).", "At a charge of 0, it has 4 Se at 2.49 Å, where Ag had 4 Se at 2.65 Å.", "At a charge of −2, where it isn't stable, the last carriers may be the band's own, which only so small a cell holds near the defect. An electron that might trap itself beside it wasn't sought. Places off the site weren't searched at a charge of 0, and so small an ion may lie lower at one. Only the nearest neighbours are listed, so longer bonds may be left out."]}, "run_times": {"this_property": ["Our DFT code, r²SCAN single point (8 atoms, 75 k-points): 7 s on 4 vCPUs (AMD EPYC).", "Our DFT code, HSE06 single point with band energies (8 atoms, 5×5×5 k-mesh, bands at 4 k-points): 80 s on 16 vCPUs (AMD EPYC).", "Our DFT code, r²SCAN single point with band energies (8 atoms, 5×5×5 k-mesh, bands at 4 k-points): 10 s on 4 vCPUs (AMD EPYC).", "Our DFT code, r²SCAN DFPT permittivity and Born charges with their ground state (8 atoms, 75 k-points): 11 min on 4 vCPUs (AMD EPYC).", "Our DFT code, r²SCAN DFPT Γ-point phonons with their ground state (8 atoms, 75 k-points): 11 min on 16 vCPUs (AMD EPYC).", "pydefect, finite-size charge corrections, 13 runs: 2 to 3 s each on 4 vCPUs (AMD EPYC), summing to 31 s.", "Its runs, timed or not, include those on the perfect crystal, and any on an element, but not those behind its hull of competing phases."]}}